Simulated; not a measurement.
{"material": "amorphous Si₄₁H₃₂C₂₇ at 2.045 g/cm³", "family": "covalent amorphous films", "design": {"base": "Si", "second": "C", "second_percent": 27, "third": "H", "third_percent": 32, "fourth": null, "fourth_percent": 0, "packing": 90}, "nominal_atomic_percent": {"C": 27.0, "H": 32.0, "Si": 41.0}, "method": "One cell of this glass, which learned potentials quenched from the melt and DFT then relaxed. One cell's values scatter about the glass's. Springs hindered gas molecules from forming while it was hot, and where there is Si they also hinder any O from bonding to C or H. The density is an input. So fast a quench leaves far more dangling bonds than a real film has, and the composition may really crystallise or unmix. VASP then calculated the cells in r²SCAN+rVV10 at one k-point, without spin. A cell counts as relaxed if no force is over 0.15 eV/Å. A learned potential proposes how the ions follow a strain or a field, and directions in which it slides are pinned. That can leave one cell's modulus a fifth too high. The moduli are Voigt's averages, an upper bound. Neighbours are counted within 0.4 Å of the sum of their covalent radii but not across four-membered rings, and their means are over the atoms other than hydrogen. The mean bond length averages each kind of bond's median, and leaves out bonds to hydrogen. The formation energy is from the elements' crystals and molecules, whose runs had their own cutoff and k-meshes, with no correction. The electrons' responses are plain r²SCAN's. The spectrum is of independent electrons on a finer mesh, with the empty bands raised by HSE06's shift. The index is at 633 nm, from ε∞ in a finite field, with that spectrum's dispersion. A defect's absorption can pull a cell's index below √ε∞.", "check_against_measurements": {"summary": "Against measurements on deposited films, at their measured densities, this method's mean error, and its root-mean-square error in a change, were: Young's modulus 15% high and 31% (9 cases, and 4 with no value); index 31% high and 76% (10 cases, and 7 with no value); dielectric constant κ 4% low and 23% (13 cases, and 1 with no value). Over amorphous materials of all sorts, they were 1% high and 2% for 50 bond lengths, and 1% high and 13% for 53 coordination numbers. The index did no better than predicting no change. No formation energy or thermal conductivity was compared.", "properties": {"Young's modulus": {"bar": "missed, with an error in a change of 31%, against a bar of 22% and 143% for predicting no change", "least_change_taken_as_resolved": "37%"}, "dielectric constant κ": {"bar": "missed, with an error in a change of 23%, against a bar of 15% and 40% for predicting no change", "least_change_taken_as_resolved": "27%"}, "mean bond length": {"bar": "missed, with an error in a change of 2.7% among films, against a bar of 2% and 22% for predicting no change", "least_change_taken_as_resolved": "4%"}, "mean coordination number": {"bar": "missed, with an error in a change of 13% (15% among films), against a bar of 10% and 69% for predicting no change", "least_change_taken_as_resolved": "17%"}}, "failed": {"refractive index": "an error in a change of 76%, against a bar of 3.5% and 18% for predicting no change"}}, "caution": "Some of these results are doubtful; see the notes after them.", "atoms_in_the_cell": {"C": 34, "H": 40, "Si": 52}, "density_g_per_cm3": 2.045, "youngs_modulus_gpa": 100.707, "mean_coordination": 3.965, "mean_bond_length_angstrom": 1.955, "formation_energy_ev_per_atom": 0.09, "pressure_gpa": -2.881, "static_dielectric_constant": 7.851, "refractive_index": 2.483, "bulk_modulus_gpa": 51.435, "shear_modulus_gpa": 42.902, "electronic_dielectric_constant": 5.528, "hse06_gap_between_levels_at_gamma_ev": 1.412, "failures": [], "structure_from_the_learned_potential": {"cubic_cell_side_angstrom": 11.573, "positions_angstrom": {"C": [[10.438, 1.924, 0.495], [9.389, 7.146, 2.816], [8.869, 7.959, 4.198], [0.456, 10.98, 11.268], [0.656, 6.889, 1.505], [10.82, 4.107, 2.35], [0.389, 8.035, 4.28], [4.971, 4.728, 2.894], [7.378, 10.776, 4.362], [6.891, 6.432, 1.082], [7.772, 9.393, 1.699], [5.379, 4.619, 8.359], [1.217, 10.968, 4.659], [7.04, 0.921, 0.627], [5.248, 4.885, 11.423], [11.437, 4.69, 10.922], [10.262, 10.271, 5.55], [3.805, 7.021, 1.832], [1.354, 1.128, 2.255], [7.078, 1.44, 2.146], [7.831, 4.497, 3.325], [10.119, 1.115, 3.677], [6.258, 7.529, 3.737], [4.355, 2.131, 1.253], [10.954, 9.955, 2.386], [8.36, 3.737, 0.271], [4.239, 0.042, 3.515], [3.187, 8.205, 4.736], [2.186, 4.224, 1.389], [2.737, 4.922, 9.906], [2.257, 9.637, 2.126], [1.828, 2.234, 11.003], [4.722, 2.375, 9.861], [2.09, 5.367, 3.934]], "H": [[8.893, 7.756, 11.567], [2.438, 2.392, 8.31], [11.459, 7.882, 8.471], [6.627, 10.034, 10.821], [9.619, 3.615, 9.132], [5.063, 9.95, 5.547], [0.418, 0.288, 7.228], [3.015, 0.345, 9.318], [8.042, 5.442, 8.025], [11.295, 1.394, 9.512], [8.328, 0.427, 6.643], [0.289, 3.754, 8.31], [4.708, 0.019, 11.062], [3.391, 9.551, 7.179], [5.543, 0.632, 5.926], [7.729, 5.758, 5.46], [7.629, 3.95, 6.209], [10.192, 9.021, 10.496], [2.162, 3.598, 6.19], [10.235, 1.55, 6.473], [1.394, 10.693, 8.739], [10.511, 5.724, 8.5], [10.331, 7.664, 6.525], [9.675, 3.434, 5.178], [5.259, 10.394, 1.225], [7.633, 2.111, 4.781], [4.968, 7.655, 10.954], [9.603, 11.209, 9.899], [10.108, 5.418, 4.665], [4.96, 2.195, 7.076], [0.911, 9.497, 6.981], [7.93, 9.683, 6.871], [2.506, 1.855, 4.737], [1.486, 6.591, 6.329], [7.061, 2.348, 8.261], [10.172, 6.963, 11.176], [2.95, 10.037, 10.433], [2.458, 8.117, 11.407], [0.314, 2.602, 5.106], [8.605, 1.614, 9.948]], "Si": [[6.517, 5.822, 2.829], [11.116, 7.967, 2.613], [1.769, 9.312, 4.008], [10.851, 4.436, 9.145], [7.5, 9.064, 3.494], [2.62, 6.245, 8.775], [4.188, 8.728, 6.231], [1.651, 4.13, 11.117], [5.936, 7.426, 7.114], [6.79, 10.564, 0.621], [4.505, 7.983, 3.328], [4.426, 4.256, 9.946], [8.585, 1.88, 11.396], [5.636, 2.759, 8.267], [2.269, 7.91, 1.273], [2.476, 2.314, 1.192], [1.745, 6.903, 4.894], [8.39, 0.435, 3.088], [10.463, 2.198, 5.171], [0.867, 5.059, 2.402], [5.113, 6.661, 0.475], [7.209, 3.545, 4.851], [10.236, 10.421, 10.989], [5.248, 1.372, 11.36], [8.48, 10.709, 5.943], [11.561, 6.537, 11.304], [9.565, 5.237, 3.296], [10.259, 3.827, 0.534], [5.59, 11.255, 4.8], [7.434, 3.33, 1.879], [4.071, 10.087, 2.455], [2.962, 1.793, 9.563], [7.128, 5.148, 11.25], [8.241, 7.644, 1.291], [5.177, 1.544, 2.813], [4.317, 5.65, 7.153], [6.817, 5.757, 8.82], [1.525, 10.011, 10.033], [4.953, 3.438, 4.266], [3.321, 5.344, 2.484], [10.364, 8.424, 5.251], [0.938, 7.764, 9.517], [11.083, 2.029, 2.3], [0.229, 1.269, 10.905], [9.331, 10.476, 1.583], [7.352, 7.154, 5.213], [2.321, 0.677, 3.878], [5.255, 3.781, 1.314], [0.369, 10.704, 6.323], [3.072, 4.399, 5.332], [10.972, 10.998, 3.969], [0.902, 10.832, 1.522]]}}, "structure_relaxed_by_dft": {"cubic_cell_side_angstrom": 11.573, "positions_angstrom": {"C": [[10.434, 1.909, 0.521], [9.388, 7.15, 2.792], [8.851, 7.956, 4.158], [0.519, 10.978, 11.319], [0.664, 6.884, 1.541], [10.813, 4.097, 2.378], [0.36, 8.032, 4.321], [4.959, 4.751, 2.908], [7.349, 10.765, 4.34], [6.875, 6.443, 1.066], [7.798, 9.399, 1.631], [5.341, 4.61, 8.351], [1.182, 10.98, 4.72], [7.015, 0.896, 0.599], [5.214, 4.907, 11.429], [11.426, 4.689, 10.949], [10.217, 10.256, 5.564], [3.798, 7.058, 1.842], [1.356, 1.139, 2.311], [7.04, 1.417, 2.141], [7.809, 4.516, 3.327], [10.096, 1.1, 3.704], [6.224, 7.56, 3.709], [4.338, 2.144, 1.274], [10.945, 9.954, 2.414], [8.354, 3.736, 0.27], [4.192, 0.066, 3.614], [3.157, 8.223, 4.786], [2.19, 4.24, 1.417], [2.719, 4.946, 9.929], [2.234, 9.624, 2.232], [1.825, 2.252, 11.033], [4.705, 2.381, 9.884], [2.083, 5.384, 3.964]], "H": [[8.822, 7.72, 11.483], [2.423, 2.478, 8.349], [11.421, 7.866, 8.512], [7.858, 10.33, 10.682], [9.633, 3.565, 9.162], [5.148, 9.837, 5.533], [0.327, 0.264, 7.292], [2.967, 0.376, 9.286], [7.977, 5.486, 7.959], [11.326, 1.362, 9.535], [8.257, 0.394, 6.66], [0.291, 3.806, 8.313], [4.619, 0.022, 11.064], [3.417, 9.7, 7.181], [5.583, 0.461, 6.057], [7.681, 5.765, 5.458], [7.644, 3.983, 6.217], [10.264, 8.995, 10.638], [2.169, 3.565, 6.185], [10.126, 1.554, 6.504], [1.363, 10.715, 8.775], [10.439, 5.736, 8.564], [10.258, 7.649, 6.542], [9.711, 3.463, 5.163], [5.698, 9.924, 11.376], [7.657, 2.134, 4.777], [4.929, 7.66, 10.923], [9.795, 11.177, 9.847], [10.082, 5.438, 4.692], [4.948, 2.161, 7.081], [0.853, 9.469, 7.025], [7.864, 9.633, 6.846], [2.456, 1.881, 4.811], [1.434, 6.568, 6.372], [7.04, 2.335, 8.279], [10.158, 6.939, 11.269], [3.012, 10.027, 10.388], [2.405, 8.208, 11.456], [0.313, 2.531, 5.195], [8.644, 1.575, 9.955]], "Si": [[6.49, 5.853, 2.813], [11.123, 7.975, 2.635], [1.754, 9.332, 4.049], [10.833, 4.441, 9.172], [7.461, 9.073, 3.419], [2.597, 6.272, 8.798], [4.136, 8.777, 6.258], [1.637, 4.139, 11.155], [5.893, 7.412, 7.068], [6.961, 10.48, 0.301], [4.473, 8.121, 3.309], [4.406, 4.254, 9.955], [8.569, 1.86, 11.405], [5.61, 2.744, 8.281], [2.256, 7.953, 1.328], [2.464, 2.32, 1.233], [1.716, 6.919, 4.943], [8.349, 0.423, 3.092], [10.439, 2.186, 5.208], [0.862, 5.061, 2.434], [5.086, 6.699, 0.474], [7.208, 3.564, 4.866], [10.292, 10.43, 11.027], [5.209, 1.338, 11.386], [8.429, 10.682, 5.943], [11.559, 6.535, 11.349], [9.557, 5.241, 3.311], [10.258, 3.812, 0.556], [5.54, 11.212, 4.824], [7.414, 3.323, 1.881], [4.152, 10.205, 2.221], [2.941, 1.818, 9.58], [7.104, 5.149, 11.257], [8.239, 7.65, 1.251], [5.136, 1.52, 2.829], [4.294, 5.637, 7.128], [6.772, 5.781, 8.793], [1.565, 10.024, 10.059], [4.955, 3.44, 4.266], [3.317, 5.398, 2.504], [10.331, 8.407, 5.262], [0.913, 7.785, 9.552], [11.086, 2.014, 2.338], [0.246, 1.258, 10.937], [9.348, 10.476, 1.597], [7.326, 7.166, 5.174], [2.326, 0.685, 3.956], [5.221, 3.797, 1.324], [0.313, 10.686, 6.368], [3.062, 4.39, 5.33], [10.957, 10.983, 3.998], [0.933, 10.819, 1.58]]}}, "notes_on_the_results": {"known_limit": "A later test found that the cells of amorphous Si₄₁H₃₂C₂₇ at 2.045 g/cm³ (a packing of 90) have partly unmixed. On average, H is 55% of the atoms in a cell's richer half and 12% in the other, where a random mix would give about 39% and 26%. The means over the cells may therefore depend on their size, and needn't be a uniform film's. "}, "run_times": ["melt and quenches on learned NEPs in LAMMPS, and an anneal on PET-MAD-S 1.6, 6 runs (126 to 132 atoms): 7,404 to 9,165 s each on 4 vCPUs (AMD EPYC).", "r²SCAN+rVV10 relaxation in VASP, 6 runs (126 to 132 atoms): 636 to 1,867 s each on 16 vCPUs (AMD EPYC, Intel Xeon).", "r²SCAN response to a field in VASP, 4 runs (126 to 130 atoms): 499 to 2,961 s each on 16 vCPUs (AMD EPYC, Intel Xeon).", "r²SCAN+rVV10 force constants in VASP, 4 runs (126 to 130 atoms): 638 to 1,234 s each on 16 vCPUs (AMD EPYC, Intel Xeon).", "r²SCAN+rVV10 elastic constants in VASP, 6 runs (126 to 132 atoms): 880 to 1,543 s each on 16 vCPUs (AMD EPYC, Intel Xeon).", "HSE06 levels in VASP, 4 runs (126 to 130 atoms): 95 to 161 s each on 16 vCPUs (AMD EPYC, Intel Xeon).", "r²SCAN optical spectrum in VASP, 4 runs (126 to 130 atoms): 324 to 617 s each on 16 vCPUs (AMD EPYC, Intel Xeon)."]}